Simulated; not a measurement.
{"material": "amorphous SiO₂/largely crystalline HfO₂ with an oxide layer of 50% Ba and 50% In", "family": "dipole layers between amorphous silica and largely crystalline hafnia", "design": {"dopant": "In", "codopant": "Ba", "share": 50}, "added_cations_1e14_per_cm2": {"Ba": 3.63, "In": 3.63}, "method": "Learned potentials made this structure. NEP89 quenched the two films, and PET-MAD relaxed them, and then, with every mass set to 25 u, melted the middle of the stack at 5000 K, held it at 3200 K for 4.5 ps, cooled it to 1400 K in 9 ps and then to 100 K, and relaxed it. r²SCAN at 500 eV (PAW, Γ point, dipole correction) then relaxed it for up to 12 steps, towards 0.12 eV/Å. Atoms tagged 0 stayed where the potentials put them, and those tagged 2 moved as one body. The undoped stacks' and crystalline oxides' values were calculated beforehand in the DFT code, with the same PAW files. A threshold shift is the vacuum step of a blank, which is the same stack with a layer of HfO₂, less this stack's.", "check_against_measurements": "This method missed its check: for six elements, differences between mean shifts were 0.32 V off, where 0.25 was allowed and predicting no change gives 0.44. That supports a large change's direction, and not its size. The other quantities are unchecked. No measured shift was compared for Ba. No measured shift was compared for In.", "limits": "There is no silicon channel, gate metal or fixed charge, and the layer was put at the interface by hand. The potentials have no explicit long-range electrostatics. PET-MAD's energies favour large dipoles more than r²SCAN's do, so it probably exaggerates differences between layers. The slab's free faces can set its gap. The melt's height is fixed by an assumed volume for each oxide, which the added thickness mostly repeats.", "note": "This is one small glass. Its step scatters from glass to glass by 0.6 to 1.2 V, depending on the layer, so only the mean of many is a prediction. A state's shares are as the DFT code divides it among the atoms, and another division would give other shares.", "zero_of_the_shifts": "The blank only adds HfO₂ to HfO₂, which should shift nothing, yet its vacuum step lies 0.26 ± 0.05 V from that of the stack with no layer, for an unknown cause. So the zero of these shifts is unsure by about that much, and those from the blank were mostly more negative than the measured ones.", "threshold_shift_of_all_cells_V": {"mean": -0.942, "standard_error": 0.076, "cells": 127, "mean_from_the_stack_with_no_layer": -0.672}, "r2SCAN": {"vacuum_step_hafnia_less_silica_eV": 1.506, "slab_gap_eV": 2.454, "highest_filled_state_shares": {"O": 0.95, "Si": 0.0, "Hf": 0.02, "In": 0.03, "Ba": 0.01}, "lowest_empty_state_shares": {"O": 0.66, "Si": 0.27, "Hf": 0.0, "In": 0.01, "Ba": 0.06}, "threshold_shift_V": -2.923, "largest_force_left_eV_per_angstrom": 0.075, "dopants": {"Ba": {"effective_coordination_number": 5.91, "oxygen_bond_angstrom": 2.734, "share_of_its_oxygens_on_Si": 0.8, "share_of_its_oxygens_on_Hf": 0.24}, "In": {"effective_coordination_number": 4.29, "oxygen_bond_angstrom": 2.102, "share_of_its_oxygens_on_Si": 0.69, "share_of_its_oxygens_on_Hf": 0.31}}, "Si_O_Si_bridges": 36, "oxygens_on_one_Si": 24, "O_O_bonds": 0}, "structure_from_the_learned_potentials": {"cell_angstrom": [10.5, 10.5, 30.0], "elements": "O O O O O O Si O O O O O Si Si O O Si O O Si O O Si Si O O O Si O Si Si O O O O O Si O O O Si O O Si Si Si O Si Si Si Si Si O O Si Si O O O O O Si O O Si O O O O O O O Hf O Hf Hf O Hf Hf Hf O Hf O O O O O O O Hf Hf O Hf Hf O O O O Hf O O O Hf O O O O Hf O O O O O Hf O O O Hf Hf Hf O Hf O O O Hf Hf O O O O O O O O O O Hf Hf O O O Hf O O In Ba Ba O O In Ba O O O O O O Ba In O In", "tags": "110111010000111101000011111101010110011010100010111110011111100110000001211121212222122121212111212211212112111221112111122221221122122221211122111111111111111111", "positions_angstrom": [[1.868, 3.236, 13.162], [2.201, 7.084, 12.212], [5.738, 10.232, 6.593], [5.201, 0.174, 16.902], [5.064, 5.943, 18.046], [2.92, 3.161, 15.653], [6.43, 6.566, 7.822], [0.138, 5.394, 11.6], [1.25, 0.537, 7.706], [0.655, 1.933, 5.586], [3.642, 8.702, 7.032], [6.142, 5.999, 9.343], [5.08, 4.721, 12.793], [5.117, 6.796, 10.411], [10.062, 1.167, 9.285], [8.95, 9.537, 14.123], [0.728, 7.141, 8.223], [1.938, 2.048, 10.006], [9.621, 7.134, 5.676], [8.644, 1.46, 8.561], [10.139, 5.967, 7.98], [3.02, 0.403, 5.914], [4.947, 5.646, 19.635], [2.464, 4.12, 14.419], [3.713, 8.328, 18.376], [9.355, 4.819, 14.011], [7.742, 2.356, 9.556], [9.667, 8.371, 13.358], [0.461, 9.756, 5.481], [3.879, 6.99, 17.425], [0.999, 1.764, 8.743], [9.766, 2.75, 11.343], [2.16, 6.698, 7.57], [1.017, 7.307, 9.823], [5.132, 3.081, 12.299], [4.944, 6.432, 7.107], [1.363, 0.512, 6.09], [7.649, 4.368, 11.079], [5.302, 0.425, 11.803], [7.773, 0.113, 8.335], [4.986, 9.346, 12.283], [8.379, 9.39, 6.164], [6.404, 5.331, 13.421], [7.14, 9.61, 7.221], [4.124, 10.233, 6.971], [3.674, 7.267, 7.742], [5.482, 8.999, 13.729], [10.28, 2.947, 6.571], [1.42, 6.228, 11.064], [8.187, 2.88, 11.104], [2.153, 8.5, 13.105], [5.944, 1.666, 12.772], [2.474, 6.202, 17.406], [0.056, 8.493, 7.627], [9.87, 8.713, 6.174], [1.963, 2.631, 16.892], [5.779, 1.291, 14.285], [0.65, 9.027, 12.732], [3.829, 4.812, 13.82], [8.865, 7.591, 12.205], [10.259, 7.286, 14.511], [9.252, 5.818, 6.624], [8.962, 2.128, 7.109], [5.475, 8.194, 11.179], [10.288, 5.688, 14.997], [9.746, 4.379, 5.98], [3.961, 7.389, 9.337], [6.796, 8.162, 7.885], [7.65, 5.815, 7.029], [4.055, 0.388, 8.464], [0.745, 3.134, 7.886], [3.31, 9.351, 12.213], [5.211, 6.636, 22.989], [3.415, 6.068, 19.874], [5.346, 0.265, 19.055], [8.796, 5.669, 19.276], [5.21, 2.752, 24.462], [7.096, 8.237, 20.262], [3.461, 4.048, 24.092], [1.488, 0.506, 19.044], [1.711, 2.753, 24.465], [6.962, 9.3, 24.09], [10.461, 0.27, 22.704], [6.961, 2.799, 22.508], [7.042, 9.632, 18.777], [5.213, 8.005, 24.46], [5.211, 10.445, 24.514], [3.483, 1.047, 19.2], [3.459, 2.798, 22.508], [1.047, 3.542, 11.455], [3.461, 9.299, 24.09], [8.617, 1.669, 20.783], [6.959, 4.049, 24.092], [10.433, 3.1, 20.459], [1.84, 9.405, 20.313], [10.373, 4.345, 18.806], [3.461, 0.271, 22.7], [8.615, 0.907, 17.023], [8.709, 6.635, 22.99], [10.464, 8.049, 22.504], [8.771, 9.439, 20.583], [6.832, 1.638, 18.847], [10.461, 9.296, 24.091], [1.637, 1.623, 20.842], [3.462, 5.521, 22.703], [8.726, 4.243, 20.831], [5.245, 1.704, 20.842], [1.71, 6.635, 22.988], [10.366, 1.725, 18.97], [0.48, 2.892, 16.331], [7.619, 4.146, 18.595], [8.711, 8.004, 24.461], [8.71, 10.446, 24.519], [7.045, 3.04, 20.301], [1.369, 5.236, 14.833], [5.568, 6.695, 20.732], [10.462, 2.796, 22.51], [8.665, 0.4, 19.042], [10.482, 8.308, 20.332], [3.357, 2.771, 20.303], [10.483, 6.891, 18.904], [5.212, 1.386, 22.99], [3.462, 8.048, 22.505], [1.711, 5.194, 24.515], [5.21, 5.195, 24.517], [1.546, 5.532, 19.066], [1.711, 1.385, 22.992], [8.712, 2.754, 24.465], [7.379, 3.305, 15.94], [1.736, 4.131, 20.629], [8.707, 5.194, 24.518], [6.96, 5.521, 22.702], [1.543, 6.956, 20.867], [6.964, 8.049, 22.505], [1.71, 8.003, 24.459], [6.963, 0.273, 22.702], [1.712, 10.444, 24.518], [3.389, 8.143, 20.386], [10.46, 4.049, 24.094], [10.423, 9.691, 18.645], [5.132, 9.285, 20.468], [8.765, 6.932, 20.908], [8.713, 1.386, 22.993], [10.459, 5.521, 22.704], [7.438, 7.008, 18.723], [4.443, 9.377, 15.46], [2.234, 9.694, 9.991], [6.84, 5.792, 16.014], [4.595, 7.424, 16.063], [2.249, 4.942, 10.495], [8.362, 5.654, 12.474], [4.787, 2.585, 9.701], [7.422, 1.89, 12.138], [1.992, 0.989, 17.115], [9.575, 5.518, 16.459], [4.743, 5.582, 11.4], [2.462, 3.352, 18.315], [2.529, 8.832, 14.622], [0.056, 10.022, 15.895], [6.765, 1.398, 16.134], [5.135, 4.101, 20.06], [9.14, 3.378, 16.983]]}, "structure_after_r2SCAN": {"cell_angstrom": [10.5, 10.5, 30.0], "elements": "O O O O O O Si O O O O O Si Si O O Si O O Si O O Si Si O O O Si O Si Si O O O O O Si O O O Si O O Si Si Si O Si Si Si Si Si O O Si Si O O O O O Si O O Si O O O O O O O Hf O Hf Hf O Hf Hf Hf O Hf O O O O O O O Hf Hf O Hf Hf O O O O Hf O O O Hf O O O O Hf O O O O O Hf O O O Hf Hf Hf O Hf O O O Hf Hf O O O O O O O O O O Hf Hf O O O Hf O O In Ba Ba O O In Ba O O O O O O Ba In O In", "tags": "110111010000111101000011111101010110011010100010111110011111100110000001211121212222122121212111212211212112111221112111122221221122122221211122111111111111111111", "positions_angstrom": [[2.083, 3.215, 13.081], [2.432, 7.084, 12.085], [5.738, 10.232, 6.593], [5.573, 0.04, 16.789], [5.405, 5.828, 17.887], [3.227, 3.131, 15.528], [6.43, 6.566, 7.822], [0.319, 5.417, 11.599], [1.25, 0.537, 7.706], [0.655, 1.933, 5.586], [3.642, 8.702, 7.032], [6.142, 5.999, 9.343], [5.24, 4.768, 12.757], [5.16, 6.842, 10.396], [10.067, 1.142, 9.265], [9.196, 9.574, 14.019], [0.728, 7.141, 8.223], [1.966, 2.04, 9.983], [9.621, 7.134, 5.676], [8.644, 1.46, 8.561], [10.139, 5.967, 7.98], [3.02, 0.403, 5.914], [5.323, 5.525, 19.479], [2.675, 4.102, 14.355], [4.032, 8.202, 18.191], [9.543, 4.808, 13.911], [7.782, 2.389, 9.546], [9.879, 8.373, 13.288], [0.461, 9.756, 5.481], [4.213, 6.858, 17.26], [0.999, 1.764, 8.743], [9.897, 2.775, 11.24], [2.16, 6.698, 7.57], [1.048, 7.302, 9.807], [5.292, 3.136, 12.255], [4.944, 6.432, 7.107], [1.363, 0.512, 6.09], [7.847, 4.459, 10.985], [5.462, 0.501, 11.722], [7.773, 0.113, 8.335], [5.162, 9.412, 12.185], [8.379, 9.39, 6.164], [6.59, 5.357, 13.342], [7.14, 9.61, 7.221], [4.124, 10.233, 6.971], [3.674, 7.267, 7.742], [5.69, 9.029, 13.605], [10.28, 2.947, 6.571], [1.581, 6.223, 10.999], [8.31, 2.95, 11.06], [2.393, 8.463, 13.036], [6.103, 1.72, 12.738], [2.83, 6.042, 17.236], [0.056, 8.493, 7.627], [9.87, 8.713, 6.174], [2.306, 2.524, 16.759], [5.949, 1.306, 14.234], [0.892, 9.001, 12.655], [4.0, 4.863, 13.772], [9.082, 7.632, 12.102], [10.44, 7.252, 14.412], [9.252, 5.818, 6.624], [8.962, 2.128, 7.109], [5.612, 8.258, 11.058], [10.493, 5.65, 14.913], [9.746, 4.379, 5.98], [3.961, 7.389, 9.337], [6.796, 8.162, 7.885], [7.65, 5.815, 7.029], [4.055, 0.388, 8.464], [0.745, 3.134, 7.886], [3.487, 9.386, 12.131], [5.599, 6.506, 22.818], [3.798, 5.953, 19.718], [5.732, 0.157, 18.943], [9.182, 5.561, 19.083], [5.598, 2.622, 24.291], [7.477, 8.104, 20.102], [3.848, 3.918, 23.921], [1.883, 0.384, 18.897], [2.099, 2.622, 24.294], [7.35, 9.169, 23.919], [10.849, 0.139, 22.533], [7.348, 2.668, 22.337], [7.425, 9.517, 18.639], [5.601, 7.874, 24.289], [5.598, 10.314, 24.343], [3.868, 0.929, 19.052], [3.847, 2.667, 22.336], [1.164, 3.567, 11.44], [3.849, 9.168, 23.919], [9.001, 1.546, 20.604], [7.346, 3.918, 23.921], [10.817, 2.976, 20.296], [2.218, 9.282, 20.152], [10.766, 4.223, 18.648], [3.849, 0.14, 22.53], [8.984, 0.818, 16.87], [9.097, 6.504, 22.819], [10.852, 7.918, 22.333], [9.158, 9.315, 20.418], [7.216, 1.526, 18.665], [10.849, 9.166, 23.92], [2.017, 1.5, 20.668], [3.85, 5.391, 22.532], [9.097, 4.122, 20.639], [5.651, 1.574, 20.667], [2.098, 6.504, 22.817], [10.761, 1.605, 18.795], [0.824, 2.758, 16.168], [8.001, 4.018, 18.393], [9.099, 7.873, 24.29], [9.098, 10.315, 24.348], [7.428, 2.916, 20.135], [1.567, 5.21, 14.726], [5.958, 6.561, 20.565], [10.85, 2.666, 22.339], [9.055, 0.268, 18.898], [10.865, 8.187, 20.171], [3.738, 2.652, 20.154], [10.866, 6.774, 18.739], [5.6, 1.255, 22.819], [3.85, 7.917, 22.334], [2.098, 5.064, 24.344], [5.598, 5.064, 24.346], [1.921, 5.417, 18.926], [2.098, 1.254, 22.821], [9.1, 2.623, 24.294], [7.767, 3.145, 15.715], [2.124, 4.01, 20.478], [9.095, 5.064, 24.347], [7.347, 5.39, 22.532], [1.922, 6.833, 20.69], [7.352, 7.919, 22.334], [2.098, 7.872, 24.288], [7.351, 0.142, 22.531], [2.1, 10.313, 24.347], [3.761, 8.018, 20.228], [10.848, 3.918, 23.923], [10.808, 9.579, 18.469], [5.503, 9.14, 20.297], [9.148, 6.807, 20.723], [9.101, 1.255, 22.822], [10.846, 5.39, 22.533], [7.789, 6.873, 18.551], [4.719, 9.268, 15.407], [2.124, 9.724, 10.087], [7.164, 5.61, 15.975], [4.923, 7.292, 15.888], [2.359, 4.924, 10.384], [8.516, 5.718, 12.434], [4.805, 2.547, 9.722], [7.582, 1.979, 12.125], [2.39, 0.883, 16.948], [9.843, 5.425, 16.38], [4.822, 5.647, 11.406], [2.824, 3.219, 18.172], [2.791, 8.728, 14.548], [0.41, 10.063, 15.744], [7.1, 1.28, 16.027], [5.511, 3.976, 19.883], [9.477, 3.199, 16.87]]}, "run_times": ["melt and quench of 2 cells with the learned potential PET-MAD, 64 runs (162 atoms): 2,210 to 11,181 s each on 4 vCPUs (AMD EPYC, Intel Xeon).", "r²SCAN relaxation, 127 runs (162 atoms): 112 to 1,257 s each on 16 vCPUs (AMD EPYC, Intel Xeon).", "HSE06 single point, 4 runs (162 atoms): 539 to 985 s each on 16 vCPUs (AMD EPYC, Intel Xeon)."]}